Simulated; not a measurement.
{"material": "amorphous SiO₂/largely crystalline HfO₂ with an oxide layer of 50% La and 50% Lu, at 10.9×10¹⁴ cations/cm²", "family": "thinner and thicker dipole layers between amorphous silica and largely crystalline hafnia", "design": {"dopant": "La", "codopant": "Lu", "share": 50, "cations": 12}, "added_cations_1e14_per_cm2": {"La": 5.44, "Lu": 5.44}, "method": "Learned potentials made this structure. NEP89 quenched the two films, and PET-MAD relaxed them, and then, with every mass set to 25 u, melted the middle of the stack at 5000 K, held it at 3200 K for 4.5 ps, cooled it to 1400 K in 9 ps and then to 100 K, and relaxed it. r²SCAN at 500 eV (PAW, Γ point, dipole correction) then relaxed it for up to 12 steps, towards 0.12 eV/Å. Atoms tagged 0 stayed where the potentials put them, and those tagged 2 moved as one body. The undoped stacks' and crystalline oxides' values were calculated beforehand in the DFT code, with the same PAW files. A threshold shift is the vacuum step of a blank, which is the same stack with a layer of HfO₂, less this stack's. The blank's layer has as many cations as this one. What HSE06 adds to the blank is taken from a blank with eight. No cell was tested for whether bonds still join the silica to the hafnia.", "check_against_measurements": "At this dose the method failed its check. With La, Al and Y, mean shifts from the blank were 0.37 V off, where predicting no shift gives 0.29, though the three came out in the measured order. From the stack with no layer, which wasn't the check's zero, they were 0.20 V off. The measured values were interpolated or scaled from other doses, and the other elements and quantities are unchecked at this one. Measured with La alone, in other stacks: −55 mV for each 10¹⁴/cm² (Suarez-Segovia et al., IEEE Electron Device Letters), and −0.35 V from a cap of unknown dose (Sato et al., VLSI Symposium 2008). No measured shift was compared for Lu.", "limits": "There is no silicon channel, gate metal or fixed charge, and the layer was put at the interface by hand. The potentials have no explicit long-range electrostatics. PET-MAD's energies favour large dipoles more than r²SCAN's do, so it probably exaggerates differences between layers. The slab's free faces can set its gap. The melt's height is fixed by an assumed volume for each oxide, which the added thickness mostly repeats.", "note": "This is one small glass. Its step scatters from glass to glass by 0.6 to 1.2 V, depending on the layer, so only the mean of many is a prediction. A state's shares are as the DFT code divides it among the atoms, and another division would give other shares.", "zero_of_the_shifts": "The blank only adds HfO₂ to HfO₂, which should shift nothing, yet its vacuum step lies 0.41 ± 0.05 V from that of the stack with no layer, for an unknown cause. So the zero of these shifts is unsure by about that much, and those from the blank were mostly more negative than the measured ones.", "threshold_shift_of_all_cells_V": {"mean": -0.626, "standard_error": 0.07, "cells": 127, "mean_from_the_stack_with_no_layer": -0.213}, "r2SCAN": {"vacuum_step_hafnia_less_silica_eV": 1.454, "slab_gap_eV": 0.399, "highest_filled_state_shares": {"Si": 0.01, "O": 0.92, "Hf": 0.01, "Lu": 0.02, "La": 0.04}, "lowest_empty_state_shares": {"Si": 0.55, "O": 0.45, "Hf": 0.0, "Lu": 0.0, "La": 0.0}, "threshold_shift_V": -2.5, "largest_force_left_eV_per_angstrom": 0.098, "dopants": {"La": {"effective_coordination_number": 5.37, "oxygen_bond_angstrom": 2.416, "share_of_its_oxygens_on_Si": 0.34, "share_of_its_oxygens_on_Hf": 0.69}, "Lu": {"effective_coordination_number": 5.42, "oxygen_bond_angstrom": 2.228, "share_of_its_oxygens_on_Si": 0.22, "share_of_its_oxygens_on_Hf": 0.74}}, "Si_O_Si_bridges": 41, "oxygens_on_one_Si": 13, "O_O_bonds": 0}, "structure_from_the_learned_potentials": {"cell_angstrom": [10.5, 10.5, 31.0], "elements": "Si O O Si Si Si Si O O Si Si O Si O O O O O O Si O O Si O O O O Si O Si O Si O O O O O O Si O O O Si O Si O Si Si O Si O Si Si O O Si O O O O O O O Si O Si O O O O O O O O O Hf Hf Hf O O O Hf O Hf O Hf O Hf Hf Hf O O O Hf O O Hf Hf O O Hf Hf O O O Hf O O Hf O O Hf O O O O O Hf Hf O O Hf O O Hf O O Hf Hf O O O O O O O O O O O Hf O O O O O O O O Lu O O O O Lu La Lu Lu La O O La O Lu La O La O O O La O O Lu", "tags": "000110000011010101110110011001011111011101001111100011011110010010101010121212222212222122112112112121211122111211212122112212222111211211211122111111111111111111111111111111", "positions_angstrom": [[0.76, 0.581, 6.073], [4.452, 4.374, 8.239], [8.65, 3.185, 6.962], [4.728, 2.168, 11.335], [9.361, 4.544, 10.769], [4.683, 7.5, 6.772], [5.706, 1.906, 6.165], [0.191, 9.733, 6.779], [2.17, 0.05, 5.42], [8.631, 1.666, 6.373], [7.529, 7.057, 10.906], [2.223, 6.324, 15.342], [9.533, 9.768, 7.922], [4.807, 10.073, 16.983], [4.379, 6.017, 6.159], [0.254, 4.611, 11.575], [1.183, 1.844, 6.998], [0.14, 8.754, 11.749], [8.489, 3.33, 11.402], [8.5, 0.27, 13.534], [5.341, 3.475, 5.9], [4.804, 0.873, 10.239], [7.511, 3.049, 12.685], [3.704, 10.429, 7.675], [3.813, 7.754, 8.128], [2.464, 8.227, 12.654], [8.708, 5.97, 11.119], [9.352, 4.511, 7.566], [2.787, 3.875, 6.262], [1.078, 3.785, 12.683], [4.206, 8.718, 5.782], [4.034, 3.57, 16.709], [9.989, 9.956, 9.485], [5.119, 2.35, 16.525], [7.912, 5.402, 16.833], [7.487, 9.703, 14.133], [7.197, 1.58, 5.622], [6.613, 6.998, 12.214], [3.313, 4.242, 9.387], [4.463, 7.862, 10.658], [8.646, 0.603, 7.615], [3.981, 3.366, 10.579], [1.56, 3.396, 7.209], [2.054, 3.38, 8.755], [3.376, 7.344, 9.642], [2.307, 4.77, 13.077], [3.022, 5.182, 14.486], [1.738, 8.839, 11.369], [1.966, 8.123, 9.941], [7.62, 7.162, 7.921], [9.89, 1.242, 5.379], [4.726, 0.668, 8.705], [2.208, 1.098, 12.285], [3.826, 1.47, 12.482], [8.622, 8.436, 7.918], [9.423, 9.503, 10.95], [7.007, 6.783, 9.377], [2.077, 10.442, 11.172], [6.13, 2.544, 11.926], [9.582, 4.357, 9.162], [0.354, 4.46, 6.93], [8.172, 8.536, 10.777], [4.675, 0.869, 5.445], [4.265, 4.461, 6.614], [7.965, 1.804, 13.637], [3.661, 10.243, 6.05], [2.974, 5.748, 9.813], [8.454, 5.859, 7.337], [3.262, 3.724, 15.215], [5.608, 1.663, 7.782], [8.944, 0.172, 11.952], [6.298, 7.531, 7.034], [9.14, 3.013, 19.183], [6.483, 1.594, 25.618], [0.81, 0.422, 19.101], [5.045, 1.592, 24.092], [0.476, 1.623, 15.22], [10.3, 5.088, 24.088], [6.157, 10.341, 23.806], [8.928, 5.086, 25.556], [3.631, 6.848, 23.613], [10.295, 1.592, 24.09], [10.202, 1.504, 22.009], [5.043, 8.594, 24.098], [3.629, 10.346, 23.61], [7.63, 10.341, 25.19], [8.89, 3.332, 23.605], [1.935, 7.111, 21.701], [7.633, 6.84, 25.191], [7.634, 3.337, 25.188], [4.892, 8.871, 14.487], [0.893, 3.282, 20.432], [3.672, 8.598, 25.57], [9.385, 3.156, 21.154], [5.78, 6.379, 19.385], [8.883, 6.842, 23.606], [3.919, 10.416, 21.227], [7.104, 6.794, 18.011], [1.231, 8.593, 25.618], [8.024, 8.534, 17.538], [2.38, 6.842, 25.195], [5.807, 3.164, 21.103], [6.166, 3.34, 23.797], [1.972, 1.106, 16.405], [9.626, 6.97, 15.059], [2.38, 3.272, 21.757], [0.917, 3.34, 23.797], [6.489, 5.088, 25.618], [5.378, 0.917, 18.455], [9.867, 1.868, 16.836], [5.026, 8.782, 22.014], [2.382, 3.34, 25.192], [2.279, 1.188, 21.588], [10.465, 8.469, 22.002], [0.91, 6.842, 23.804], [4.95, 1.589, 22.008], [0.908, 10.343, 23.804], [3.921, 7.496, 16.004], [2.378, 10.343, 25.194], [8.924, 8.592, 25.561], [4.517, 5.104, 16.984], [0.639, 10.417, 21.07], [3.673, 1.593, 25.567], [3.638, 3.339, 23.609], [5.634, 6.951, 21.272], [6.158, 6.843, 23.807], [1.237, 5.09, 25.618], [10.294, 8.593, 24.09], [5.049, 5.09, 24.094], [8.707, 6.49, 19.255], [5.738, 5.054, 21.967], [7.283, 0.65, 17.475], [8.88, 10.343, 23.604], [1.898, 5.163, 22.158], [2.295, 9.16, 21.163], [6.484, 8.591, 25.621], [7.578, 2.202, 21.404], [7.491, 7.919, 21.325], [1.231, 1.596, 25.619], [3.65, 6.826, 20.783], [9.291, 6.945, 21.111], [2.639, 9.068, 15.665], [3.677, 5.091, 25.563], [8.923, 1.587, 25.563], [3.59, 0.334, 19.245], [3.102, 7.627, 17.807], [0.301, 8.98, 17.159], [9.16, 10.069, 20.259], [0.367, 3.247, 14.026], [2.269, 9.725, 17.793], [3.056, 3.15, 17.92], [0.749, 6.839, 20.131], [1.532, 2.466, 11.816], [9.54, 5.088, 21.816], [0.926, 2.692, 18.389], [0.703, 8.45, 14.569], [4.626, 7.679, 12.761], [7.512, 10.262, 21.537], [10.366, 6.582, 17.513], [0.969, 4.759, 17.828], [1.802, 0.633, 13.754], [7.551, 6.313, 14.545], [5.988, 7.405, 16.352], [9.323, 10.271, 18.149], [7.748, 3.06, 17.408], [7.325, 4.282, 13.648], [3.908, 0.529, 15.054], [4.376, 6.069, 14.177], [5.948, 10.475, 20.118], [9.837, 0.134, 14.476], [3.121, 5.458, 18.936], [6.044, 2.778, 19.133], [3.852, 3.684, 20.575], [6.683, 9.451, 16.112]]}, "structure_after_r2SCAN": {"cell_angstrom": [10.5, 10.5, 31.0], "elements": "Si O O Si Si Si Si O O Si Si O Si O O O O O O Si O O Si O O O O Si O Si O Si O O O O O O Si O O O Si O Si O Si Si O Si O Si Si O O Si O O O O O O O Si O Si O O O O O O O O O Hf Hf Hf O O O Hf O Hf O Hf O Hf Hf Hf O O O Hf O O Hf Hf O O Hf Hf O O O Hf O O Hf O O Hf O O O O O Hf Hf O O Hf O O Hf O O Hf Hf O O O O O O O O O O O Hf O O O O O O O O Lu O O O O Lu La Lu Lu La O O La O Lu La O La O O O La O O Lu", "tags": "000110000011010101110110011001011111011101001111100011011110010010101010121212222212222122112112112121211122111211212122112212222111211211211122111111111111111111111111111111", "positions_angstrom": [[0.76, 0.581, 6.073], [4.452, 4.374, 8.239], [8.65, 3.185, 6.962], [4.784, 2.135, 11.325], [9.394, 4.564, 10.77], [4.683, 7.5, 6.772], [5.706, 1.906, 6.165], [0.191, 9.733, 6.779], [2.17, 0.05, 5.42], [8.631, 1.666, 6.373], [7.568, 7.078, 10.89], [2.29, 6.353, 15.206], [9.533, 9.768, 7.922], [4.83, 10.111, 16.907], [4.379, 6.017, 6.159], [0.309, 4.638, 11.515], [1.183, 1.844, 6.998], [0.159, 8.768, 11.721], [8.525, 3.35, 11.389], [8.55, 0.283, 13.487], [5.341, 3.475, 5.9], [4.899, 0.818, 10.222], [7.547, 3.052, 12.665], [3.704, 10.429, 7.675], [3.813, 7.754, 8.128], [2.512, 8.257, 12.607], [8.756, 6.002, 11.081], [9.352, 4.511, 7.566], [2.787, 3.875, 6.262], [1.15, 3.805, 12.607], [4.206, 8.718, 5.782], [4.062, 3.62, 16.591], [10.021, 9.97, 9.457], [5.151, 2.404, 16.393], [7.896, 5.436, 16.784], [7.524, 9.706, 14.028], [7.197, 1.58, 5.622], [6.638, 7.017, 12.171], [3.325, 4.231, 9.4], [4.508, 7.94, 10.598], [8.646, 0.603, 7.615], [4.035, 3.298, 10.516], [1.56, 3.396, 7.209], [2.054, 3.38, 8.755], [3.397, 7.349, 9.656], [2.4, 4.779, 12.946], [3.098, 5.208, 14.365], [1.754, 8.851, 11.342], [1.968, 8.09, 9.927], [7.62, 7.162, 7.921], [9.89, 1.242, 5.379], [4.726, 0.668, 8.705], [2.223, 1.103, 12.21], [3.851, 1.436, 12.426], [8.622, 8.436, 7.918], [9.453, 9.524, 10.931], [7.013, 6.788, 9.368], [2.098, 10.449, 11.085], [6.195, 2.489, 11.879], [9.582, 4.357, 9.162], [0.354, 4.46, 6.93], [8.204, 8.558, 10.723], [4.675, 0.869, 5.445], [4.265, 4.461, 6.614], [8.033, 1.823, 13.61], [3.661, 10.243, 6.05], [3.037, 5.741, 9.844], [8.454, 5.859, 7.337], [3.299, 3.746, 15.091], [5.608, 1.663, 7.782], [8.976, 0.22, 11.889], [6.298, 7.531, 7.034], [9.145, 3.114, 19.055], [6.424, 1.684, 25.507], [0.79, 0.489, 18.994], [4.986, 1.683, 23.981], [0.499, 1.654, 15.145], [10.242, 5.178, 23.977], [6.099, 10.432, 23.694], [8.869, 5.177, 25.445], [3.573, 6.938, 23.501], [10.236, 1.682, 23.978], [10.146, 1.582, 21.888], [4.984, 8.684, 23.986], [3.571, 10.436, 23.498], [7.572, 10.431, 25.079], [8.831, 3.423, 23.493], [1.891, 7.183, 21.602], [7.574, 6.93, 25.079], [7.575, 3.428, 25.077], [4.938, 8.948, 14.405], [0.881, 3.339, 20.324], [3.613, 8.688, 25.459], [9.37, 3.248, 21.031], [5.712, 6.486, 19.283], [8.824, 6.933, 23.494], [3.872, 10.498, 21.124], [7.084, 6.84, 17.955], [1.172, 8.683, 25.506], [8.035, 8.567, 17.476], [2.322, 6.933, 25.083], [5.779, 3.251, 21.005], [6.108, 3.431, 23.686], [1.972, 1.123, 16.319], [9.625, 6.977, 15.001], [2.35, 3.343, 21.669], [0.858, 3.43, 23.686], [6.43, 5.179, 25.506], [5.368, 0.984, 18.375], [9.873, 1.928, 16.724], [4.957, 8.868, 21.904], [2.324, 3.43, 25.08], [2.235, 1.255, 21.506], [10.431, 8.568, 21.9], [0.851, 6.932, 23.693], [4.921, 1.677, 21.892], [0.849, 10.434, 23.692], [3.94, 7.512, 15.961], [2.32, 10.434, 25.083], [8.865, 8.683, 25.449], [4.529, 5.165, 16.846], [0.605, 10.491, 20.97], [3.615, 1.683, 25.455], [3.58, 3.429, 23.497], [5.584, 7.047, 21.176], [6.1, 6.934, 23.695], [1.178, 5.18, 25.506], [10.236, 8.683, 23.979], [4.991, 5.18, 23.982], [8.627, 6.5, 19.226], [5.716, 5.144, 21.846], [7.296, 0.692, 17.37], [8.821, 10.433, 23.492], [1.844, 5.238, 22.039], [2.257, 9.236, 20.965], [6.425, 8.682, 25.509], [7.56, 2.308, 21.263], [7.44, 8.019, 21.226], [1.172, 1.686, 25.507], [3.602, 6.886, 20.701], [9.236, 7.035, 21.055], [2.68, 9.09, 15.612], [3.618, 5.182, 25.451], [8.865, 1.677, 25.452], [3.577, 0.447, 19.139], [3.126, 7.663, 17.737], [0.317, 8.996, 17.066], [9.133, 10.122, 20.143], [0.422, 3.277, 13.937], [2.276, 9.753, 17.757], [3.089, 3.184, 17.795], [0.674, 6.922, 20.04], [1.589, 2.486, 11.72], [9.501, 5.17, 21.722], [0.931, 2.746, 18.288], [0.726, 8.448, 14.594], [4.667, 7.74, 12.732], [7.497, 10.364, 21.439], [10.331, 6.603, 17.549], [1.017, 4.823, 17.748], [1.791, 0.644, 13.662], [7.562, 6.314, 14.553], [6.008, 7.44, 16.26], [9.324, 10.318, 18.044], [7.746, 3.087, 17.308], [7.281, 4.281, 13.6], [3.906, 0.566, 15.009], [4.459, 6.072, 14.053], [5.93, 10.546, 20.016], [9.876, 0.138, 14.42], [3.15, 5.486, 18.862], [6.02, 2.845, 19.027], [3.821, 3.753, 20.485], [6.71, 9.497, 16.042]]}, "run_times": ["melt and quench of 2 cells with the learned potential PET-MAD, 64 runs (174 atoms): 2,757 to 5,370 s each on 4 vCPUs (AMD EPYC, Intel Xeon).", "r²SCAN relaxation, 128 runs (174 atoms): 119 to 1,285 s each on 16 vCPUs (AMD EPYC, Intel Xeon).", "HSE06 single point, 3 runs (174 atoms): 583 to 1,109 s each on 16 vCPUs (AMD EPYC, Intel Xeon)."]}